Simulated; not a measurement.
{"formula": "C10H14LiN5O3", "space_group": "P-1", "property": "effective masses", "method": {"name": "r²SCAN+rVV10 without spin–orbit coupling or phonons, as the bare bands' conductivity masses, averaged over each edge's carriers at 300 K", "program": "The DFT code and BoltzTraP2 26.3.1"}, "notes": ["A carrier's mass is the harmonic mean over directions.", "The distance to the next band is the least at one k-point, among the states within 0.1 eV of the edge.", "A density-of-states mass gives the effective density of states at 300 K, and can lie under the conductivity mass where a band isn't parabolic.", "Values are capped at 50 mₑ. A heavier mass is only rough, and the interpolation's noise can make it far too light.", "Coordinates of k are in the reciprocal axes of the conventional cell.", "The remaining notes are on the crystal's structure and ground state.", "In a crystal of molecules, the gap in r²SCAN+rVV10 was typically 35 to 45% narrower than by G₀W₀ in our tests."], "values": {"electron_mass_mₑ": "over 50", "electron_masses_by_direction_mₑ": {"at 4° from [101]": 20, "at 9° from [10−1]": "over 50", "at 8° from the normal to the ac plane": "over 50"}, "electron_density_of_states_mass_mₑ": 17, "effective_density_of_conduction_states_at_300_K_per_cm3": 1.7e+21, "conduction_bottom_at": "zone-boundary point k = (0.5, 0, 0)", "distance_to_the_next_conduction_band_eV": 0.08, "hole_mass_mₑ": 16, "hole_masses_by_direction_mₑ": {"at 12° from [111]": 11, "at 16° from [01−1]": 16, "at 8° from [1−1−1]": 32}, "hole_density_of_states_mass_mₑ": 8.8, "effective_density_of_valence_states_at_300_K_per_cm3": 6.5e+20, "valence_top_at": "zone-boundary point k = (0, 0, 0.5)", "distance_to_the_next_valence_band_eV": 0.0}, "structure": {"cell": {"a": 9.163, "b": 9.127, "c": 9.356, "alpha": 106.6, "beta": 111.23, "gamma": 103.66}, "sites": [["Li", "2i", 0.0402, 0.2899, 0.467], ["C", "2i", 0.0659, 0.0298, 0.8062], ["C", "2i", 0.1561, 0.5919, 0.217], ["C", "2i", 0.1766, 0.4654, 0.2694], ["C", "2i", 0.2088, 0.9699, 0.8483], ["C", "2i", 0.2236, 0.656, 0.1247], ["C", "2i", 0.2195, 0.0696, 0.4033], ["C", "2i", 0.2714, 0.3698, 0.2412], ["C", "2i", 0.3404, 0.2191, 0.5642], ["C", "2i", 0.3454, 0.3916, 0.8095], ["C", "2i", 0.3479, 0.8343, 0.722], ["O", "2i", 0.0846, 0.1111, 0.3143], ["O", "2i", 0.2055, 0.8812, 0.6933], ["O", "2i", 0.2423, 0.2736, 0.6399], ["N", "2i", 0.0234, 0.5676, 0.3614], ["N", "2i", 0.0589, 0.6518, 0.2765], ["N", "2i", 0.0916, 0.4542, 0.3598], ["N", "2i", 0.2836, 0.7104, 0.0522], ["N", "2i", 0.3546, 0.2977, 0.2171], ["H", "2i", 0.0548, 0.0891, 0.9195], ["H", "2i", 0.0867, 0.1187, 0.7513], ["H", "2i", 0.1691, 0.9663, 0.4316], ["H", "2i", 0.1957, 0.8882, 0.9127], ["H", "2i", 0.2609, 0.4224, 0.859], ["H", "2i", 0.2837, 0.0337, 0.328], ["H", "2i", 0.3295, 0.0757, 0.9305], ["H", "2i", 0.3412, 0.7729, 0.6002], ["H", "2i", 0.3459, 0.7495, 0.7842], ["H", "2i", 0.4094, 0.3193, 0.5423], ["H", "2i", 0.4217, 0.3385, 0.883], ["H", "2i", 0.4291, 0.5033, 0.8156], ["H", "2i", 0.4321, 0.1845, 0.6472], ["H", "2i", 0.4658, 0.9437, 0.7999]], "relaxed_in": "r²SCAN+rVV10", "starting_structure": "a measured one from the Crystallography Open Database"}, "ground_state": {"method": "r²SCAN+rVV10", "program": "dft", "energy_above_hull_meV_per_atom": 320, "magnetic_order": "none"}, "notes_on_the_results": {"notes": ["The conduction band comes within 0.02 eV of its bottom at the zone-boundary point k = (0, 0, 0.5) too.", "Electrons, whose edge lies at the zone-boundary point k = (0.5, 0, 0): 20.5 mₑ at 4° from [101], 120 at 9° from [10−1] and 320 at 8° from the normal to the ac plane, with a harmonic mean of 50. Their band comes within 0.02 eV of that edge at the zone-boundary point k = (0, 0, 0.5), where the gap counts as direct. Their density-of-states mass, with all bands and valleys, is 16.7 mₑ. At the edge's own wavevector, the next band lies 0.19 eV higher. Among the states within 0.1 eV of the edge, that vertical distance falls to about 0.08 eV.", "The remaining notes are on the crystal's structure and ground state.", "Its volume ends 6% smaller than in the measured structure from which it began. The calculation leaves out thermal and zero-point expansion."], "on_the_method": {"known_error": "We have no test on crystals of molecules or on bands as narrow as its electrons' and holes', whose masses depend strongly on the functional, and whose real carriers often hop as small polarons."}}, "run_times": {"this_property": ["r²SCAN+rVV10 single point with band energies, 5 runs (66 atoms, 18 k-points): from 22 s (bands at 50 k-points) to 43 s (bands at 320 k-points) on 16 vCPUs, summing to 2.4 min.", "BoltzTraP2, band interpolation and Boltzmann transport (66 atoms, 8 bands, 187 irreducible k-points): 3 s on 4 vCPUs (Intel Xeon).", "Together these used 39 vCPU-minutes."]}}